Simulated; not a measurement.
{"reaction": "HfF2(OH)2 → HfF(OH)2 + F", "what": "Loss of F from difluorodihydroxohafnium as a radical, in the gas", "ligands": {"OH": "hydroxo"}, "about": "Each species is calculated as one uncharged molecule in vacuum, in its lowest form found, whatever its form in a real solid, liquid or vapour. Molecules are chosen to fill series, and some have never been made.", "series": ["Loss of F from MF2(OH)2 as a radical, in the gas", "Loss of X from Hf(OH)2X2 as a radical, in the gas", "Loss of F from HfF2Z2 as a radical, in the gas", "Loss of F from HfFₙ(OH)₄₋ₙ as a radical, in the gas"], "method": {"program": "The DFT code, in Gaussian basis sets, with all electrons and scalar relativity (X2C).", "structures": "Shapes, conformers and spins were searched with the learned potential OrbMol-v2. The lowest few of each spin were then relaxed in PBE0-D3(BJ), which also gave the harmonic vibrations. That used x2c-TZVPPall on C and H, and the energies' basis on other atoms.", "energies": "Single points on those structures, each with a search for lower electronic states, in x2c-TZVPPall (quadruple zeta from K on) with added diffuse functions, and with no counterpoise correction. Open shells are unrestricted, and so is a singlet where that lowers it. Each species has the spin that is lowest in ωB97M-V, which is the main method. ωB97M(2) is a double hybrid. Its second-order term can fail badly for a partly filled d shell, above all in the first row.", "CCSD(T)": "On restricted Hartree–Fock orbitals, in x2c-TZVPPall, plus MP2's change on going to x2c-QZVPPall with added diffuse functions. Hf to Hg instead have cc-pwCVTZ-PP and cc-pwCVQZ-PP, with core potentials. The valence is correlated, with any shells just under it, and the rest is frozen. It isn't extrapolated to a complete basis.", "thermal_terms": "An ideal gas at 1 bar, of rigid rotors with PBE0-D3(BJ)'s unscaled harmonic vibrations. The entropy of modes under about 100 cm⁻¹ is damped by Grimme's formula. Only one conformer counts, so entropies and free energies of floppy molecules are rough. All the methods share these terms, and the spin–orbit shift.", "charges_and_bond_orders": "Intrinsic charges and spin populations come from the DFT code's own form of intrinsic atomic orbitals, and bond orders are Wiberg–Mayer indices in similar orbitals.", "spin_orbit_coupling": "Its shift is that of self-consistent two-component PBE0, in a triple-zeta basis with spin–orbit core potentials on heavy atoms. A light degenerate radical has its first-order lowering instead, and a free F, Cl or Br atom has its hydride's shift plus that lowering (an atom's from the DFT code's built-in PBE atom)."}, "check_against_measurements": "This reaction counts as unchecked, as the check had too few cases like it. On 30 measured transition metals' bond enthalpies (nearly all to F, Cl or methyl, and none of them to Zr or Hf), ωB97M-V is off by a mean of 18 kJ/mol (4.8%), and passes the marks that were set beforehand.", "check_of_the_search": "Of 139 random reactions that were searched again, with 2.5 times the effort and other random starts, 0 of 263 species and 2 of 32 saddles came out over 4 kJ/mol lower. The largest fall in a barrier was 41 kJ/mol (13%). The reaction enthalpies moved by a mean of 0.1 kJ/mol (0.04%). That leaves out 1 whose repeat hadn't ended.", "products_less_reactants": {"enthalpy_at_298_K_kJ_per_mol": {"ωB97M-V": 665.8, "PBE0-D3(BJ)": 648.2, "r²SCAN-D4": 660.8, "ωB97M(2)": 659.5, "CCSD(T)": 671.9}, "agreement": "The 5 values agree on its sign. They span 24 kJ/mol, or 4% of ωB97M-V's.", "its_parts_kJ_per_mol": {"ωB97M-V electronic energy": 670.3, "spin–orbit shift": -1.8, "PBE0-D3(BJ) zero-point energy": -5.2, "heating to 298 K": 2.6}, "PBE0-D3(BJ)_entropy_at_298_K_J_per_mol_K": 134, "ωB97M-V_Gibbs_energy_at_1_bar_kJ_per_mol": {"298 K": 626, "500 K": 599, "700 K": 573}, "D3(BJ)_dispersion's_part_of_PBE0's_value_kJ_per_mol": 2.0}, "the_broken_bond_in_PBE0-D3(BJ)": {"ligand": "F", "distances_Å": {"Hf–F": 1.904}, "bond_order": 0.8, "relaxed_force_constant_N_per_m": 401, "ligand's_intrinsic_charge_e": -0.52, "ligand's_Bader_charge_e": -0.72, "electronic_energy_to_part_the_unrelaxed_fragments_kJ_per_mol": 673, "their_relaxation_afterwards_kJ_per_mol": {"the rest": -20, "the ligand": 0}}, "ceilings_on_the_rate": {"method": "A rough ceiling, as no path was searched: the equilibrium constant, times the rate at which the two products would rejoin if every collision of hard spheres 5 Å across did so, and at most kT/h. A barrier to rejoining, a change of spin or the need to line up makes the real rate lower, perhaps by powers of ten. It's the forward rate alone, in the high-pressure limit, so a small molecule at a reactor's pressure can be far slower, and a surface far faster. The rates aren't checked against measurements, and an error of 10 kJ/mol changes one 8-fold at 300 °C. The methods share their entropies, whose error can be tenfold too, and isn't in the spread.", "200 °C": {"log10_of_the_rate_per_s": {"ωB97M-V": -56.6, "PBE0-D3(BJ)": -54.6, "r²SCAN-D4": -56.0, "ωB97M(2)": -55.9, "CCSD(T)": -57.3}, "spread_across_methods_in_powers_of_ten": 2.6, "in_ωB97M-V": {"set_by": "the products' parting", "ΔH_kJ_per_mol": 666, "log10_of_the_prefactor_of_exp(−ΔH/RT)_per_s": 16.9}}, "300 °C": {"log10_of_the_rate_per_s": {"ωB97M-V": -43.8, "PBE0-D3(BJ)": -42.2, "r²SCAN-D4": -43.4, "ωB97M(2)": -43.3, "CCSD(T)": -44.4}, "spread_across_methods_in_powers_of_ten": 2.2, "in_ωB97M-V": {"set_by": "the products' parting", "ΔH_kJ_per_mol": 666, "log10_of_the_prefactor_of_exp(−ΔH/RT)_per_s": 16.9}}, "400 °C": {"log10_of_the_rate_per_s": {"ωB97M-V": -34.9, "PBE0-D3(BJ)": -33.5, "r²SCAN-D4": -34.5, "ωB97M(2)": -34.4, "CCSD(T)": -35.3}, "spread_across_methods_in_powers_of_ten": 1.8, "in_ωB97M-V": {"set_by": "the products' parting", "ΔH_kJ_per_mol": 666, "log10_of_the_prefactor_of_exp(−ΔH/RT)_per_s": 16.8}}}, "species": [{"species": "HfF2(OH)2", "name": "difluorodihydroxohafnium", "formula": "H2F2HfO2", "spin": "singlet", "starts_relaxed": {"by the learned potential": 32, "by DFT, until clearly higher": 3}, "in_PBE0-D3(BJ)": {"bonds_to_the_centre": [{"ligand": "F", "count": 2, "distances_Å": {"Hf–F": 1.904}, "bond_order": 0.8, "relaxed_force_constant_N_per_m": 401, "ligand's_intrinsic_charge_e": -0.52}, {"ligand": "OH", "count": 2, "distances_Å": {"Hf–O": 1.9}, "bond_order": 1.04, "relaxed_force_constant_N_per_m": 300, "ligand's_intrinsic_charge_e": -0.38}], "angles_degrees": {"F–Hf–F": [109], "F–Hf–O": [109], "O–Hf–O": [112]}, "centre's_charge_e": {"intrinsic": 1.81, "Bader": 2.77}, "dipole_moment_D": 3.44, "highest_filled_level_eV": -9.67, "orbital_gap_eV": 8.97, "zero_point_energy_kJ_per_mol": 73.5, "entropy_at_298_K_J_per_mol_K": 384, "strongest_harmonic_infrared_bands_[cm⁻¹,km/mol]": [[194, 174], [251, 142], [639, 270], [705, 185], [4040, 496]], "atoms_Å": "Hf 0.000 0.000 0.000; F 1.894 -0.079 -0.180; F -0.508 1.803 0.343; O -0.525 -1.081 1.471; H -0.884 -1.715 2.080; O -0.801 -0.568 -1.626; H -1.270 -0.988 -2.337"}}, {"species": "HfF(OH)2", "name": "fluorodihydroxohafnium", "formula": "H2FHfO2", "spin": "doublet", "⟨S²⟩_in_ωB97M-V": 0.751, "starts_relaxed": {"by the learned potential": 32, "by DFT, until clearly higher": 5}, "in_PBE0-D3(BJ)": {"bonds_to_the_centre": [{"ligand": "F", "count": 1, "distances_Å": {"Hf–F": 1.907}, "bond_order": 0.8, "relaxed_force_constant_N_per_m": 389, "ligand's_intrinsic_charge_e": -0.52}, {"ligand": "OH", "count": 2, "distances_Å": {"Hf–O": 1.902}, "bond_order": 1.06, "relaxed_force_constant_N_per_m": 342, "ligand's_intrinsic_charge_e": -0.39}], "angles_degrees": {"F–Hf–O": [119], "O–Hf–O": [123]}, "centre's_charge_e": {"intrinsic": 1.3, "Bader": 2.15}, "centre's_intrinsic_spin_population": 1.03, "dipole_moment_D": 2.88, "highest_filled_level_eV": -5.06, "orbital_gap_eV": 3.31, "zero_point_energy_kJ_per_mol": 68.3, "entropy_at_298_K_J_per_mol_K": 359, "strongest_harmonic_infrared_bands_[cm⁻¹,km/mol]": [[229, 167], [322, 171], [632, 113], [696, 182], [4035, 448]], "atoms_Å": "Hf 0.000 0.000 0.000; F -0.278 -1.832 0.452; O 1.091 0.416 -1.502; H 1.611 0.760 -2.218; O -0.817 1.342 1.073; H -1.165 2.098 1.529"}}, {"species": "F", "name": "fluorine atom", "formula": "F", "smiles": "[F]", "spin": "doublet", "⟨S²⟩_in_ωB97M-V": 0.752}], "run_times": ["search over shapes, conformers and spins, with the learned potential OrbMol-v2, 2 runs (6 to 7 atoms): 34 to 40 s each on 4 vCPUs (AMD EPYC).", "PBE0-D3(BJ) relaxations and vibrations, in the DFT code, 3 runs (1 to 7 atoms): 4 to 992 s each on 4 vCPUs (AMD EPYC).", "single points in four functionals, with PBE0's charges and bond orders, in the DFT code, 3 runs (1 to 7 atoms): 3 to 166 s each on 4 vCPUs (AMD EPYC).", "PBE0 single points without and with spin–orbit coupling, in the DFT code, 3 runs (2 to 7 atoms): 3 to 39 s each on 4 vCPUs (AMD EPYC).", "CCSD(T) in a triple-zeta basis, and MP2 in a quadruple-zeta one, in the DFT code (7 atoms): 46 s on 16 vCPUs (AMD EPYC).", "CCSD(T) in a triple-zeta basis, and MP2 in a quadruple-zeta one, in the DFT code (6 atoms): 146 s on 8 vCPUs (AMD EPYC).", "CCSD(T) in a triple-zeta basis, and MP2 in a quadruple-zeta one, in the DFT code (1 atoms): 4 s on 4 vCPUs (AMD EPYC).", "PBE0-D3(BJ) single points of the two unrelaxed fragments, in the DFT code (6 atoms): 12 s on 4 vCPUs (AMD EPYC)."]}